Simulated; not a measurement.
{"formula": "HfNiIrZn", "space_group": "I-4m2", "property": "electric field gradients and quadrupole couplings", "method": {"name": "r²SCAN", "program": "our DFT code", "known_error": "These runs use's own PAW data, which differ from the ground state's."}, "notes": ["The gradients are for atoms at rest. Vzz is the tensor's principal value of largest size. A coupling is the size of eQVzz/h, for the isotope's tabulated quadrupole moment Q (Stone, IAEA, INDC(NDS)-0833, 2021).", "Spin–orbit coupling is left out, which can move the gradients at and beside Hf and Ir. In our tests it moved some heavy elements' by next to nothing, and Bi's in Bi₂Se₃ by over half."], "caution": "Some of these results are doubtful; see the notes after them.", "structure": {"cell": {"a": 4.07, "c": 7.056}, "sites": [["Hf", "2a", 0, 0, 0], ["Ni", "2c", 0, 0.5, 0.25], ["Ir", "2d", 0, 0.5, 0.75], ["Zn", "2b", 0, 0, 0.5]], "relaxed_in": "r²SCAN", "starting_structure": "a calculated one from the Alexandria database"}, "values": {"sites": {"Hf": {"Vzz_1e21_V_per_m2": -3.42, "asymmetry": 0.0, "isotope": "177Hf", "quadrupole_coupling_size_MHz": 278, "highest_NQR_line_MHz": 59.7}, "Ni": {"Vzz_1e21_V_per_m2": -0.6, "asymmetry": 0.0, "isotope": "61Ni", "quadrupole_coupling_size_MHz": 2.35, "highest_NQR_line_MHz": 1.18}, "Ir": {"Vzz_1e21_V_per_m2": 3.05, "asymmetry": 0.0, "Vzz_axis": "along c", "isotope": "191Ir", "quadrupole_coupling_size_MHz": 60.2, "highest_NQR_line_MHz": 30.1}, "Zn": {"Vzz_1e21_V_per_m2": -0.51, "asymmetry": 0.0, "isotope": "67Zn", "quadrupole_coupling_size_MHz": 1.51, "highest_NQR_line_MHz": 0.454}}}, "ground_state": {"method": "r²SCAN", "program": "our DFT code", "energy_above_hull_meV_per_atom": 48, "magnetic_order": "none"}, "notes_on_the_results": {"notes": ["By Löwdin's projections in our DFT code, Ir's d orbitals hold 8.20 electrons, and dxy + dx²−y² − (dxz + dyz)/2 − dz² is +0.01, with z along the axis of Vzz. These counts move charge from anions to cations, so they compare only between sites with like neighbours, and to about 0.03 electron. A positive imbalance makes Vzz more positive, but uneven p orbitals, which aren't counted, often outweigh it.", "The gradient at Ir is less sure than the known error says.", "The gradient at Ni is less sure than the known error says. In our repeats of gradients over 0.3 × 10²¹ V/m² that passed our other checks, our DFT code's and VASP's sizes differed by over a quarter at 17 of 48 sites of Ni, against 4% of the sites of most other elements.", "At Hf, Ni and Zn, a coarser mesh of k-points may change the gradient by up to a quarter, or by 0.04 × 10²¹ V/m² where it is small."]}, "run_times": {"this_property": ["Our DFT code, r²SCAN single point with electric field gradients (4 atoms, 18,000 k-points): 2.3 min on 4 vCPUs (Intel Xeon).", "Our DFT code, r²SCAN single point with electric field gradients on a coarser k-mesh as a check (4 atoms, 6,400 k-points): 34 s on 4 vCPUs (Intel Xeon).", "Our DFT code, r²SCAN single point (4 atoms, 3,888 k-points): 40 s on 4 vCPUs (AMD EPYC).", "Together these used 14 vCPU-minutes."]}}